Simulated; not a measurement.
{"formula": "Tl3RuBr7", "space_group": "P1", "property": "orbital make-up of the electronic states", "method": {"name": "r²SCAN+rVV10, with Löwdin's projections of the states", "program": "our DFT code", "known_error": "In our tests on 61 crystals, our DFT code and VASP agreed within 0.05 eV on a centre and 1 point on a share nine times in ten, but another choice of orbitals often changes a share by 10 to 60% of itself, and typically moves a centre by 0.1 eV, or by 0.3 for an early metal's d and 0.7 for a metal's p."}, "notes": ["Our DFT code projects the states on free atoms' orbitals, made orthogonal by Löwdin's method, and our own script averages over energy, so counts and shares are approximate.", "A shell's centre is the mean energy of the middle 80% of its filled states, over all its element's atoms, and its marks are the means around their 10% and 90% points. Its count includes its share of the bonds, so a formally empty shell has one too.", "Energies are from the valence-band top, and states are counted down to −12 eV, or −17 for Tl 6s, Tl 6p and Br 4p. A shell may have gaps between its marks, so its centre is a mean and needn't be a level. Weight in a distant band can pull a mark far out, and the centre too.", "The shares of the highest filled and the lowest empty state are means over any states that are degenerate with them. Those within 0.3 eV can differ, since a flatter band nearby can outweigh that state.", "The rest of the states lies in shells that aren't named, such as most elements' outer s, or in no orbital, as between the atoms. Most metals' empty p shells aren't projected on, so their neighbours' counts and shares take in part of that weight.", "These states are calculated without spin–orbit coupling, which would split Br 4p and Tl 6p.", "The remaining notes are on the crystal's structure and ground state.", "Without a U, the gap in r²SCAN+rVV10 of a compound with moments on an open d shell can be several times too narrow.", "The magnetic orders were compared without spin–orbit coupling, which is strong on Ru, and can change which is lowest.", "r²SCAN+rVV10 can choose the wrong magnetic order, or give one to a crystal that really has none."], "caution": "The crystal's structure or ground state is in some doubt; see the notes after the results.", "values": {"filled_shells": {"Tl 6s": {"electrons_per_atom": 1.9, "centre_eV": -4.07, "lower_mark_eV": -5.4, "upper_mark_eV": -1.1}, "Tl 6p": {"electrons_per_atom": 0.8, "centre_eV": null, "lower_mark_eV": null, "upper_mark_eV": -1.1}, "Ru 4d": {"electrons_per_atom": 6.5, "centre_eV": -3.06, "lower_mark_eV": -4.9, "upper_mark_eV": -0.4}, "Br 4p": {"electrons_per_atom": 5.3, "centre_eV": -2.3, "lower_mark_eV": -4.6, "upper_mark_eV": -0.8}}, "shares_within_0.3_eV_of_the_valence_band_top_percent": {"Ru 4d": 56, "Br 4p": 38, "Tl 6p": 3, "Tl 6s": 3, "the rest": 1}, "shares_within_0.3_eV_of_the_conduction_band_bottom_percent": {"Ru 4d": 65, "Br 4p": 30, "Tl 6p": 3, "Tl 6s": 1, "the rest": 1}, "shares_of_the_highest_filled_state_percent": {"Ru 4d": 51, "Br 4p": 43, "Tl 6s": 4, "Tl 6p": 2, "the rest": 1}, "shares_of_the_lowest_empty_state_percent": {"Ru 4d": 72, "Br 4p": 22, "Tl 6p": 5, "Tl 6s": 1, "the rest": 1}}, "structure": {"cell": {"a": 6.113, "b": 7.085, "c": 8.24, "alpha": 78.08, "beta": 72.61, "gamma": 78.26}, "sites": [["Tl", "1a", 0, 0, 0], ["Tl", "1a", 0.0681, 0.8644, 0.552], ["Tl", "1a", 0.5278, 0.4087, 0.7702], ["Ru", "1a", 0.0347, 0.437, 0.2748], ["Br", "1a", 0.1002, 0.3541, 0.573], ["Br", "1a", 0.3228, 0.1478, 0.181], ["Br", "1a", 0.3391, 0.6377, 0.1753], ["Br", "1a", 0.5446, 0.9459, 0.7792], ["Br", "1a", 0.73, 0.2355, 0.3722], ["Br", "1a", 0.7447, 0.7257, 0.3707], ["Br", "1a", 0.9662, 0.5172, 0.9783]], "relaxed_in": "r²SCAN+rVV10", "starting_structure": "a calculated one from the Alexandria database"}, "ground_state": {"method": "r²SCAN+rVV10", "program": "our DFT code", "energy_above_hull_meV_per_atom": 48, "magnetic_order": "antiferromagnetic"}, "notes_on_the_results": {"notes": ["Part of Tl 6p lies far down, among the s bands, which pull its lower mark down to −14.8 eV, and can pull its centre too, which comes out at −4.63 eV, so neither is given as a value.", "The remaining notes are on the crystal's structure and ground state.", "The crystal's relaxation began in space group Cm with 11 atoms in the primitive cell, and didn't keep that symmetry."]}, "run_times": {"this_property": ["Our DFT code, r²SCAN+rVV10 single point with density of states (22 atoms, 75 k-points, 320-point k-mesh for the density of states, spin-polarised): 20 min on 16 vCPUs (Intel Xeon)."]}}